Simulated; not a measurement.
{"formula": "In4AsP3", "space_group": "P-43m", "property": "a dopant's or impurity's charge states, levels and formation energy", "of": {"defect": "H on P's site"}, "series": ["Guests on P's site in In4AsP3 (P-43m)", "H on P's site in different crystals"], "results": {"r²SCAN+rVV10": {"method": {"name": "r²SCAN+rVV10 supercell at one k-point, searched from several starting structures in PBEsol, corrected for its size, and set against HSE06's band edges, with the energies of the states that are stable or nearly so from a larger supercell of 96 atoms at four k-points", "program": "VASP 6.6.1 for the supercells and the alignment of the band edges, and our DFT code for the host's permittivities, gap in HSE06 and competing phases, with our own scripts for the search, the relaxations and the size correction", "known_error": "As it's run here, against 16 measured levels of s and p elements on a site (12 in Si or Ge), this method was 0.09 eV off on average, or 7% of the gap (34% at worst), where guessing mid-gap is 31% off. That passed our mark. It gave no value for 2 more. The tests of the method as it's run here weren't blind: the calculation, and our rules for which values count, were refined after results on those cases had been seen, though nothing was fitted to them. Formation energies were checked only for 8 interstitial 3d metals in Si, and were 0.43 eV (16%) from measured ones on average, and mostly too low.", "formation_energies": "They are VASP's, all raised by 0.03 eV, which is our DFT code's difference from it on single points at a charge of 0, each with its own elements. That is because VASP's PAW files here are lighter."}, "values": {"host_band_gap_in_HSE06_eV": 1.15, "stable_charges": [2, 0], "transition_levels": [{"charges": "+2/0", "above_valence_band_eV": 0.42, "below_conduction_band_eV": 0.73}], "formation_energy_with_fermi_level_at_valence_band_top_eV": {"+2": 1.57, "+1": 2.24, "0": 2.4, "-1": 3.9, "-2": 5.25}, "formation_energy_with_fermi_level_in_mid_gap_eV": 2.4, "growth_for_these_energies": {"favours_the_defect": "most", "chemical_potentials_from_elements_at_0_K_eV": {"H": -0.71, "P": -0.7}, "in_equilibrium_with": ["H₂ gas at 1000 K and 1 bar", "elemental In", "solid InP from the Materials Project"]}}, "bader_charges": {"method": "Bader's partition of r²SCAN+rVV10's density in our DFT code, on VASP's structures and spins, in units of e. They are usually much smaller than formal charges.", "by_the_cell's_charge": {"+2": {"guest": -0.45, "atom_that_it_replaces": -0.96, "nearest_neighbours": [{"element": "In", "count": 2, "mean_charge": 0.98, "in_the_perfect_crystal": 0.93}]}, "0": {"guest": -0.45, "atom_that_it_replaces": -0.96, "nearest_neighbours": [{"element": "In", "count": 2, "mean_charge": 0.95, "in_the_perfect_crystal": 0.93}]}}}, "second_code": {"method": "Our DFT code repeated the stable states in r²SCAN+rVV10 as single points on VASP's structures and spins, with its own PAW files and its own energies of the elements. It then searched each for a lower electronic state, with the spin free and the atoms held. The structures, the band edges, any change in a larger supercell and any hydrogen-like estimate are taken from the first calculation, so those aren't checked.", "levels_above_valence_band": {"(+2/0)": {"VASP_eV": 0.42, "dft_eV": 0.43, "difference_as_percent_of_the_gap": 0.9}}, "formation_energy_from_the_elements_in_mid_gap": {"VASP_eV": 2.37, "dft_eV": 2.4, "difference_as_percent": 1.2}, "search_by_charge": {"+2": "It found no state more than 0.05 eV lower.", "0": "It found no state more than 0.05 eV lower."}}, "g0w0": {"method": "Our DFT code ran G₀W₀ from r²SCAN, without spin–orbit coupling, on the host's own cell, with a k-mesh of 3×3×3, and on the defect's closed shells, with the supercell's 48 sites and one k-point. A closed shell's quasiparticle gives the level with the atoms held, and our own code corrects that for the cell's size, taking its charge as a point. VASP's energy of the relaxation that follows is added where an electron leaves, and subtracted where one arrives. A level that takes several electrons at once is the mean of its steps. These levels weren't converged in the cell's size or checked against measurements, and a d or f level can depend strongly on the functional from which G₀W₀ starts.", "host's_gap_eV": 1.12, "levels": {"(+2/0)": {"r²SCAN+rVV10's_level_as_percent_of_HSE06's_gap": 36, "G₀W₀'s_level_above_its_valence_band_eV": 0.46, "as_percent_of_its_gap": 41, "steps": [{"from_charge": 2, "to_charge": 1, "G₀W₀'s_level_with_the_atoms_held_eV": 1.36, "r²SCAN+rVV10's_relaxation_energy_eV": 0.57, "change_in_a_larger_supercell_eV": 0.03}, {"from_charge": 0, "to_charge": 1, "G₀W₀'s_level_with_the_atoms_held_eV": -0.26, "r²SCAN+rVV10's_relaxation_energy_eV": 0.34, "change_in_a_larger_supercell_eV": 0.03}]}}}}, "HSE06": {"method": {"name": "HSE06 supercell at one k-point, with the atoms relaxed from where r²SCAN+rVV10 left them after a search in PBEsol, and corrected for its size, with r²SCAN+rVV10's changes of energy in a larger supercell of 96 atoms at four k-points", "program": "Our DFT code, after the semilocal runs in VASP 6.6.1, with our own scripts for the search, the relaxations and the size correction", "known_error": "As it's run here, against 18 measured levels of s and p elements on a site (13 in Si or Ge), this method was 0.08 eV off on average, or 9% of the gap (36% at worst), and mostly too high, where guessing mid-gap is 32% off. That passed our mark. The tests of the method as it's run here weren't blind: the calculation, and our rules for which values count, were refined after results on those cases had been seen, though nothing was fitted to them."}, "values": {"host_band_gap_eV": 1.15, "stable_charges": [2, 0], "transition_levels": [{"charges": "+2/0", "above_valence_band_eV": 0.53, "below_conduction_band_eV": 0.61}]}}, "DD-RSH-CAM": {"method": {"name": "DD-RSH-CAM supercell at one k-point, with the atoms relaxed from where r²SCAN+rVV10 left them after a search in PBEsol, and corrected for its size, with r²SCAN+rVV10's changes of energy in a larger supercell of 96 atoms at four k-points", "program": "Our DFT code, after the semilocal runs in VASP 6.6.1, with our own scripts for the search, the relaxations and the size correction", "known_error": "As it's run here, against 16 measured levels of s and p elements on a site (13 in Si or Ge), this method was 0.10 eV off on average, or 10% of the gap (42% at worst), and mostly too high, where guessing mid-gap is 31% off. That passed our mark. It gave no value for 2 more. The tests of the method as it's run here weren't blind: the calculation, and our rules for which values count, were refined after results on those cases had been seen, though nothing was fitted to them."}, "values": {"host_band_gap_eV": 1.18, "stable_charges": [2, 0], "transition_levels": [{"charges": "+2/0", "above_valence_band_eV": 0.5, "below_conduction_band_eV": 0.67}]}}}, "formation_energy_from_the_elements_in_mid_gap": {"about": "The guest comes from its element at 0 K, and any atom that it replaces returns to its own, so no compound limits their chemical potentials. The Fermi level is in the middle of HSE06's gap, and each method has its own lowest charge there. The elements have r²SCAN's structures and magnetic orders in each method, but for weak moments and moves worth under 0.05 eV, and any change that r²SCAN found in a larger supercell is added in each. Unless it's noted otherwise, the r²SCAN and rev-vdW-DF2 values are VASP's, shifted by our DFT code's difference from it on single points in r²SCAN. The HSE06 value comes from the same code and supercells as its levels, with no dispersion forces. The rev-vdW-DF2 value comes from single points in VASP on r²SCAN's structures and spins, at each charge within 0.5 eV of the lowest in r²SCAN. HSE06's and rev-vdW-DF2's formation energies haven't been checked against measurements.", "r²SCAN+rVV10": {"program": "VASP, shifted towards our DFT code", "charge": 0, "energy_eV": 2.4}, "HSE06": {"program": "our DFT code", "charge": 0, "energy_eV": 2.45, "by_charge_with_fermi_level_at_valence_band_top_eV": {"+2": 1.38, "0": 2.45}}, "rev-vdW-DF2": {"program": "VASP, shifted towards our DFT code", "charge": 0, "energy_eV": 1.92}, "agreement": {"on_the_sign": "they agree", "spread_eV": 0.53, "spread_as_percent_of_the_mean_size": 23}}, "explaining_quantities": {"about": "These are for the first supercell, and the charges that came out stable, except those whose energy is only an estimate. Each functional relaxes from the last one's structure, and stops once it's predicted to gain under 8 meV more (16 in r²SCAN, after its first step), so distances may be a few hundredths of an Å off its own minimum, or still the last one's. One k-point can split bonds that should be equal, by as much as 6% for a soft centre in a narrow gap, and so a splitting of that size doesn't show a real distortion. A guest's move off its site may be false too. Orbitals are Kohn–Sham ones at the supercell's one k-point, which misses the band edges, and count from that functional's own valence-band top with no correction for the cell's charge, so they aren't transition levels. The nearest atoms needn't all be bonded.", "host_band_edges_on_r²SCAN+rVV10's_structure_with_the_mean_potentials_aligned": {"r²SCAN+rVV10": {"valence_band_top_eV": 0.0, "conduction_band_bottom_eV": 0.81}, "HSE06": {"valence_band_top_eV": -0.21, "conduction_band_bottom_eV": 0.93}}, "host_static_permittivity_in_r²SCAN_principal_values": [13.2, 13.2, 13.2], "r²SCAN+rVV10": {"moments_and_shares": "within VASP's atomic spheres", "nearest_atoms_of_the_replaced_atom_Å": {"In": [2.56, 2.56, 2.56, 2.56]}, "by_charge": {"+2": {"nearest_atoms_Å": {"In": [2.02, 2.05], "P": [3.58, 3.59]}, "guest_off_its_site_Å": 1.0, "largest_move_of_a_host_atom_Å": 0.54, "the_cell's_moment_μB": 0, "highest_filled_orbital": {"eV": -0.67, "percent_on_the_guest": 0}, "lowest_empty_orbital": {"eV": 1.29, "percent_on_the_guest": 1}}, "0": {"nearest_atoms_Å": {"In": [1.98, 2.0, 3.3, 3.34]}, "guest_off_its_site_Å": 1.33, "largest_move_of_a_host_atom_Å": 0.58, "the_cell's_moment_μB": 0, "highest_filled_orbital": {"eV": -0.29, "percent_on_the_guest": 2}, "lowest_empty_orbital": {"eV": 1.37, "percent_on_the_guest": 1}}}}, "HSE06": {"moments_and_shares": "Hirshfeld's and Voronoi's, in our DFT code", "nearest_atoms_of_the_replaced_atom_Å": {"In": [2.56, 2.56, 2.56, 2.56]}, "by_charge": {"+2": {"nearest_atoms_Å": {"In": [2.03, 2.06], "P": [3.58, 3.59]}, "guest_off_its_site_Å": 1.01, "largest_move_of_a_host_atom_Å": 0.59, "the_cell's_moment_μB": 0, "highest_filled_orbital": {"eV": -0.71, "percent_on_the_guest": 0}, "lowest_empty_orbital": {"eV": 1.79, "percent_on_the_guest": 12}}, "0": {"no_atom_moved_in_this_functional": true, "nearest_atoms_Å": {"In": [1.98, 2.0, 3.3, 3.34]}, "guest_off_its_site_Å": 1.33, "largest_move_of_a_host_atom_Å": 0.58, "the_cell's_moment_μB": 0, "highest_filled_orbital": {"eV": -0.27, "percent_on_the_guest": 3}, "lowest_empty_orbital": {"eV": 1.78, "percent_on_the_guest": 11}}}}, "DD-RSH-CAM": {"moments_and_shares": "Hirshfeld's and Voronoi's, in our DFT code", "nearest_atoms_of_the_replaced_atom_Å": {"In": [2.56, 2.56, 2.56, 2.56]}, "by_charge": {"+2": {"no_atom_moved_in_this_functional": true, "nearest_atoms_Å": {"In": [2.02, 2.05], "P": [3.58, 3.59]}, "guest_off_its_site_Å": 1.0, "largest_move_of_a_host_atom_Å": 0.54, "the_cell's_moment_μB": 0, "highest_filled_orbital": {"eV": -0.7, "percent_on_the_guest": 0}, "lowest_empty_orbital": {"eV": 1.78, "percent_on_the_guest": 9}}, "0": {"nearest_atoms_Å": {"In": [1.98, 1.99, 3.29, 3.33]}, "guest_off_its_site_Å": 1.33, "largest_move_of_a_host_atom_Å": 0.57, "the_cell's_moment_μB": 0, "highest_filled_orbital": {"eV": -0.26, "percent_on_the_guest": 4}, "lowest_empty_orbital": {"eV": 1.87, "percent_on_the_guest": 11}}}}}, "structure": {"host": {"relaxed_in": "r²SCAN+rVV10", "relaxed_by": "our DFT code", "cell": {"a": 5.934}, "sites": [["In", "4e", 0.2539, 0.2539, 0.2539], ["As", "1a", 0, 0, 0], ["P", "3c", 0, 0.5, 0.5]], "starting_structure": "an ordered model of a disordered alloy, made by putting other elements into a structure from the Materials Project or the Crystallography Open Database and relaxing it with the learned potential PET-OMat"}, "defect_in_r²SCAN+rVV10": {"supercell_vectors_Å": [[-5.934, -5.934, 5.934], [-5.934, 5.934, 5.934], [-5.934, 0.0, -11.868]], "the_16_nearest_atoms_from_the_guest_by_charge_Å": {"+2": [["In", 0.65, -1.36, -1.35], ["In", 0.66, 1.37, 1.37], ["P", 2.02, 0.04, -2.95], ["P", 2.02, 2.96, -0.04], ["P", 2.03, -2.96, 0.02], ["P", 2.02, -0.03, 2.97], ["In", -2.86, 1.76, -1.72], ["In", -2.85, -1.74, 1.79], ["In", 3.5, -1.48, 1.49], ["In", 3.53, 1.48, -1.47], ["As", -1.0, -2.83, -2.81], ["As", -0.95, 2.84, 2.85], ["As", -0.89, -2.92, 2.94], ["As", -0.97, 2.97, -2.94], ["In", 0.47, 1.38, -4.46], ["In", 0.46, 4.49, -1.36]], "0": [["In", -0.41, -1.38, 1.35], ["In", -0.43, 1.37, -1.39], ["In", 2.97, 1.06, 1.0], ["In", 2.95, -1.08, -1.14], ["P", -1.74, 0.03, 2.98], ["P", -1.72, 3.0, 0.05], ["P", -1.72, -0.05, -3.02], ["P", -1.75, -3.01, -0.03], ["In", -3.19, -1.47, -1.48], ["In", -3.2, 1.58, 1.58], ["As", 1.49, 2.72, 2.66], ["As", 1.38, -2.73, -2.74], ["As", 1.37, -2.8, 2.72], ["As", 1.27, 2.8, -2.85], ["In", -0.11, 1.48, 4.34], ["P", -4.63, 0.01, 0.07]]}}}, "notes": {"on all the methods": ["Charges from +4 to −4 were calculated, in a supercell of 48 atoms whose images lie 10.3 Å apart. There, at one mean-value k-point, away from Γ, VASP relaxed 72 defect structures with PBEsol, and then, with r²SCAN+rVV10, the best at each charge that the defect held. A relaxation stops, often at its first step in the second functional, once it is predicted to gain under 4 meV more in the first or 8 meV in the second (16 after its first step), and that gain is counted. One that runs out of steps may have up to 50 meV left. The size correction (after Kumagai and Oba) uses a static permittivity of 13.2. Of the structures in PBEsol, 32 began from random distortions, at charges of +2, +1, 0 and −1. Where PBEsol left other forms near the best there, the lowest few were relaxed in r²SCAN+rVV10 too. Last, 13 in PBEsol began from the best structure of a nearby charge. That stage found no clearly lower state that is counted.", "Only the nearest neighbours are listed, so longer bonds may be left out.", "Every value leaves out spin–orbit coupling, which in r²SCAN+rVV10 narrows the host's gap by 0.05 eV (6%).", "The host was relaxed with its symmetry kept. On a coarser k-mesh that both codes took, VASP's gap with the supercell's PAW files differs from our DFT code's in HSE06 by −0.004 eV (−0.3%), and in DD-RSH-CAM by −0.033 eV (−2.8%).", "DD-RSH-CAM's share of exact exchange comes from the electronic permittivity in r²SCAN, and wasn't made self-consistent. Fitted to the screening in the random-phase approximation on r²SCAN's bands, its inverse range is 1.20 Å⁻¹.", "The search can still miss a lower structure. In 91 settled defects of a random sample, twelve further random starting structures at each charge that they held lowered the least energy at some Fermi level by over 0.1 eV in 11, in r²SCAN's first supercell. The median of those falls was 0.4 eV (17% of the gap), and the largest 1.9 eV. Counting unstable charges too, 27 of 424 states fell by over 0.1 eV. This record's values include no such further random structures.", "To scale any error here, 0.1 eV is 8.7% of this crystal's gap in HSE06. The tests and other runs of ours that the methods' notes cite mostly used earlier builds of the programs."], "on r²SCAN+rVV10": ["Aligned by the mean electrostatic potential, HSE06's valence-band top lies 0.21 eV below r²SCAN+rVV10's, and its conduction-band bottom 0.12 eV above r²SCAN+rVV10's, whose gap is 0.81 eV with the supercell's settings. Unless it is said below, a deep level stays put while those edges move, so its depth changes by that edge's shift.", "With r²SCAN+rVV10, VASP also relaxed the states that are stable or nearly so in a larger supercell, of 96 atoms whose images lie 14.5 Å apart, and corrected them likewise. That changed their energies by −0.06 eV at +2, −0.04 eV at +1 and −0.01 eV at 0. In that cell they and the perfect crystal were last relaxed with four k-points in place of one, which by itself changed their energies by up to 0.04 eV. The results include those changes, while the structures and the relaxation that follows a capture are the first cell's. Any other charge takes the change of the nearest one that was repeated. Counting from the valence-band top, the first cell alone gave (+2/0) at 0.39 eV.", "The level (+2/0) takes more than one electron at once (negative U), and there the charge +1 lies 0.25 eV higher. No negative state was found to be stable in the gap (though the crossing (0/−1) lies only 0.36 eV inside the conduction band).", "At a charge of +2, it has 2 In at 2.02 to 2.05 Å, where P had 4 In at 2.56 Å (of which 2 In are now 3.78 Å away), and lies 1.0 Å off the site. At a charge of 0, it has 2 In at 1.99 Å, where P had 4 In at 2.56 Å (of which 2 In are now 3.30 to 3.34 Å away), and lies 1.3 Å off the site.", "At a charge of −2 it or the atoms near it can rearrange, but the best such structure that was found misses being stable by 0.56 eV where it comes nearest: it has 2 In at 1.91 Å, where P had 4 In at 2.56 Å (of which 2 In are now 3.11 to 3.14 Å away), and lies 1.5 Å off the site.", "These energies put the crystal 4 meV per atom above its competing phases of other formulas, which is within the functional's error, so it is taken as level with them, which narrows the chemical potentials' range or fixes them.", "At a charge of +1 the defect can capture a hole from the valence-band top, which frees 0.67 eV. The atoms then move, by 9.9 amu^½ Å in mass-weighted distance, and give 0.75 eV to phonons, which is more than that, so it gives off no light. By the forces that set off that motion, the phonons' mean energy is 16 meV, and so the Huang–Rhys factor is 47. The two states' parabolas cross 0.00 eV up, which is the classical barrier to capture without light. Any error in HSE06's gap passes into these energies. This capture is at the level (+2/+1), 0.67 eV above the valence-band top and 0.48 eV below the conduction-band bottom. That isn't among the levels above, since the state at a charge of +1 misses being stable by 0.25 eV where it comes nearest. In that state, with one unpaired electron and 44% of the atoms' spin on two In, it has 2 In at 2.01 Å, where P had 4 In at 2.56 Å (of which 2 In are now 3.45 Å away), and lies 1.2 Å off the site. Stiff modes rule the phonons' mean energy, so the Huang–Rhys factor is a lower bound. In our tests of an earlier version of this method in GaN, emission peaks were 0.15 to 0.9 eV too low, or 4 to 26% of its gap.", "With the Fermi level at the valence-band top, the formation energy is 3.08 eV at a charge of +4, 3.15 eV at +3, 7.30 eV at −3 and 9.33 eV at −4. By these runs those charges are never stable, and in a larger cell the defect may not keep them.", "H₂ is taken as no richer than at 1000 K and 1 bar, and all else is at 0 K.", "The chemical potentials rest on energies at 0 K in r²SCAN+rVV10, by our DFT code, of the elements, the host and any competing phases, each relaxed within its symmetry and searched for lower magnetic states in small cells. Those phases were picked from lists of known and predicted crystals by earlier calculations and learned potentials' estimates, so one may have been missed. Unmeasured cells that seem to be only the host with a little of the guest weren't counted."], "on HSE06": ["Our DFT code then relaxed the perfect cell and nine of the defect's structures in HSE06, on the same lattice but without dispersion forces. The perfect cell's atoms hardly moved. The valence-band top and the gap of 1.15 eV are HSE06's by our DFT code for the crystal's own cell, whose atoms were relaxed likewise, but on a k-mesh and with its symmetry kept. That hardly changed the gap.", "At each structure's end our DFT code searched for a lower electronic state, with the net spin free. The atoms were held in that search, so it can miss a state that is lower only once they have moved. For the states that count it found none more than 0.03 eV lower.", "With r²SCAN+rVV10, VASP also relaxed the states that are stable or nearly so in a larger supercell, of 96 atoms whose images lie 14.5 Å apart, and corrected them likewise. That changed their energies by −0.06 eV at +2, −0.04 eV at +1 and −0.01 eV at 0. In that cell they and the perfect crystal were last relaxed with four k-points in place of one, which by itself changed their energies by up to 0.04 eV. HSE06 wasn't run in that cell, and its energies at those charges are given the same changes. Any other charge takes the change of the nearest one that was repeated.", "As the Fermi level rises through the gap, the defect's charge goes from +2 to 0. (+2/0) lies 0.53 eV above the valence-band top and 0.61 eV below the conduction-band bottom. It takes more than one electron at once (negative U), and there the charge +1 lies 0.31 eV higher. No negative state was found to be stable in the gap (though the crossing (0/−1) lies only 0.45 eV inside the conduction band).", "Counting from the valence-band top, the study from r²SCAN+rVV10's energies, in the same gap, has (+2/0) at 0.42 eV.", "At a charge of +2, it has 2 In at 2.03 to 2.06 Å, where P had 4 In at 2.56 Å (of which 2 In are now 3.84 Å away), and lies 1.0 Å off the site. At a charge of 0, it has 2 In at 1.99 Å, where P had 4 In at 2.56 Å (of which 2 In are now 3.30 to 3.34 Å away), and lies 1.3 Å off the site.", "At a charge of −2 it can rearrange, but the best such structure that was found misses being stable by 0.74 eV where it comes nearest: it has 2 In at 1.94 Å, where P had 4 In at 2.56 Å (of which 2 In are now 3.12 to 3.15 Å away), and lies 1.5 Å off the site.", "The defect's own relaxation in HSE06 gained 0.04 eV at +4, 0.04 eV at +3, 0.01 eV at +2, 0.01 eV at +1, 0.00 eV at 0, 0.01 eV at −1, 0.01 eV at −2, 0.01 eV at −3 and 0.01 eV at −4.", "The following capture's numbers are only for information, and aren't settled, since one of its two states isn't counted as stable. At a charge of +1 the defect can capture a hole from the valence-band top, which frees 0.84 eV. The atoms then move, by 9.7 amu^½ Å in mass-weighted distance, and give 0.81 eV to phonons, so the emission peaks at 0.03 eV. Of that relaxation, 0.03 eV is the correction for the cell's size, mostly for the ions' polarisation beyond it. The motion and its forces are only those within the cell. By the forces that set off that motion, the phonons' mean energy is 18 meV, and so the Huang–Rhys factor is 46. That makes the band 0.28 eV wide at half its height in the cold, and 0.49 eV at 300 K. The two states' parabolas cross 0.00 eV up, which is the classical barrier to capture without light. Any error in HSE06's gap passes into these energies. This capture is at the level (+2/+1), 0.84 eV above the valence-band top and 0.31 eV below the conduction-band bottom. That isn't among the levels above, since the state at a charge of +1 misses being stable by 0.31 eV where it comes nearest. In that state, with one unpaired electron and 50% of the atoms' spin on two In, it has 2 In at 2.01 Å, where P had 4 In at 2.56 Å (of which 2 In are now 3.50 Å away), and lies 1.2 Å off the site."], "on DD-RSH-CAM": ["Our DFT code then relaxed the perfect cell and nine of the defect's structures in DD-RSH-CAM, on the same lattice but without dispersion forces. The perfect cell's atoms hardly moved. The valence-band top and the gap of 1.18 eV are DD-RSH-CAM's by our DFT code for the crystal's own cell, whose atoms were relaxed likewise, but on a k-mesh and with its symmetry kept. That hardly changed the gap. DD-RSH-CAM's share of exact exchange falls from 100% at short range to 10% at long range, which is the inverse of the crystal's electronic permittivity, and is half way between at 0.4 Å.", "At each structure's end our DFT code searched for a lower electronic state, with the net spin free. The atoms were held in that search, so it can miss a state that is lower only once they have moved. For the states that count it found none more than 0.03 eV lower.", "With r²SCAN+rVV10, VASP also relaxed the states that are stable or nearly so in a larger supercell, of 96 atoms whose images lie 14.5 Å apart, and corrected them likewise. That changed their energies by −0.06 eV at +2, −0.04 eV at +1 and −0.01 eV at 0. In that cell they and the perfect crystal were last relaxed with four k-points in place of one, which by itself changed their energies by up to 0.04 eV. DD-RSH-CAM wasn't run in that cell, and its energies at those charges are given the same changes. Any other charge takes the change of the nearest one that was repeated.", "As the Fermi level rises through the gap, the defect's charge goes from +2 to 0. (+2/0) lies 0.50 eV above the valence-band top and 0.67 eV below the conduction-band bottom. It takes more than one electron at once (negative U), and there the charge +1 lies 0.29 eV higher. No negative state was found to be stable in the gap (though the crossing (0/−1) lies only 0.44 eV inside the conduction band).", "Counting from the valence-band top, the study from r²SCAN+rVV10's energies, in HSE06's gap of 1.1 eV, has (+2/0) at 0.42 eV. That puts (+2/0) 0.73 eV below HSE06's conduction-band bottom.", "At a charge of +2, it has 2 In at 2.02 to 2.05 Å, where P had 4 In at 2.56 Å (of which 2 In are now 3.78 Å away), and lies 1.0 Å off the site. At a charge of 0, it has 2 In at 1.99 Å, where P had 4 In at 2.56 Å (of which 2 In are now 3.29 to 3.33 Å away), and lies 1.3 Å off the site.", "At a charge of −2 it can rearrange, but the best such structure that was found misses being stable by 0.69 eV where it comes nearest: it has 2 In at 1.93 Å, where P had 4 In at 2.56 Å (of which 2 In are now 3.12 to 3.15 Å away), and lies 1.5 Å off the site.", "The defect's own relaxation in DD-RSH-CAM gained 0.02 eV at +4, 0.02 eV at +3, 0.00 eV at +2, 0.01 eV at +1, 0.00 eV at 0, 0.00 eV at −1, 0.01 eV at −2, 0.01 eV at −3 and 0.01 eV at −4.", "The following capture's numbers are only for information, and aren't settled, since one of its two states isn't counted as stable. At a charge of +1 the defect can capture a hole from the valence-band top, which frees 0.80 eV. The atoms then move, by 9.7 amu^½ Å in mass-weighted distance, and give 0.80 eV to phonons, which is more than that, so it gives off no light. By the forces that set off that motion, the phonons' mean energy is 18 meV, and so the Huang–Rhys factor is 43. The two states' parabolas cross 0.00 eV up, which is the classical barrier to capture without light. Any error in DD-RSH-CAM's gap passes into these energies. This capture is at the level (+2/+1), 0.80 eV above the valence-band top and 0.38 eV below the conduction-band bottom. That isn't among the levels above, since the state at a charge of +1 misses being stable by 0.29 eV where it comes nearest. In that state, with one unpaired electron and 48% of the atoms' spin on two In, it has 2 In at 2.00 Å, where P had 4 In at 2.56 Å (of which 2 In are now 3.45 Å away), and lies 1.2 Å off the site."]}, "run_times": ["HSE06 single point, with a search for lower states, in our DFT code, 2 runs (48 atoms): 133 to 657 s each on 8 vCPUs (AMD EPYC, Intel Xeon).", "HSE06 relaxation, with a search for lower states, in our DFT code, 10 runs (48 atoms): 178 to 2,633 s each on 8 vCPUs (Intel Xeon).", "HSE06 band edges of the host in our DFT code, 2 runs (8 atoms): 13 to 30 s each on 16 vCPUs (AMD EPYC, Intel Xeon).", "HSE06 relaxation of the host's own cell in our DFT code (8 atoms): 31 s on 8 vCPUs (Intel Xeon).", "DD-RSH-CAM single point, with a search for lower states, in our DFT code, 2 runs (48 atoms): 456 to 664 s each on 8 vCPUs (AMD EPYC, Intel Xeon).", "DD-RSH-CAM relaxation, with a search for lower states, in our DFT code, 10 runs (48 atoms): 289 to 2,226 s each on 8 vCPUs (AMD EPYC, Intel Xeon).", "DD-RSH-CAM band edges of the host in our DFT code, 2 runs (8 atoms): 18 to 19 s each on 16 vCPUs (AMD EPYC).", "DD-RSH-CAM relaxation of the host's own cell in our DFT code (8 atoms): 18 s on 8 vCPUs (AMD EPYC).", "HSE06 single point of a reference in our DFT code, 2 runs (2 to 4 atoms): 5 to 54 s each on 8 vCPUs (AMD EPYC, Intel Xeon).", "r²SCAN+rVV10 single point, with a search for lower states, in our DFT code, 3 runs (48 atoms): 37 to 201 s each on 8 vCPUs (AMD EPYC, Intel Xeon).", "r²SCAN+rVV10 single point of a reference in our DFT code, 2 runs (2 to 4 atoms): 4 s each on 8 vCPUs (AMD EPYC).", "G₀W₀ of the host in our DFT code (8 atoms): 36 s on 16 vCPUs (Intel Xeon).", "G₀W₀ of a doped supercell in our DFT code, 2 runs (48 atoms): 626 to 642 s each on 16 vCPUs (Intel Xeon)."]}